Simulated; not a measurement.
{"formula": "KLaUS4", "space_group": "Imma", "property": "electric field gradients and quadrupole couplings", "method": {"name": "r²SCAN+rVV10", "program": "dft", "known_error": "In our tests on 74 crystals, none a known magnet or with a U, 83 quadrupole couplings lay typically 10% from the measured ones, but small ones can be far off, and in four salts with nearly degenerate d orbitals Fe's Mössbauer splittings were mostly 1.6 to 3 times too large."}, "notes": ["The gradients are for atoms at rest. Vzz is the tensor's principal value of largest size. A coupling is the size of eQVzz/h, for the isotope's tabulated quadrupole moment Q (Stone, IAEA, INDC(NDS)-0833, 2021). A site's number counts its element's sites in the structure's order.", "Spin–orbit coupling is left out, which can move the gradients at and beside U. In our tests it moved some heavy elements' by next to nothing, and Bi's in Bi₂Se₃ by over half.", "The gradients are those of the magnetic state, whose order, uneven filling of the orbitals or slight distortion can give a site a gradient or an asymmetry that the structure's symmetry forbids. Where it makes a site's atoms differ, the largest is given. An NQR line leaves out the hyperfine field of that order, which would split it.", "The remaining notes are on the crystal's structure and ground state.", "A partly filled 5f shell has several states in r²SCAN, and a calculation can end in one that is up to 0.1 eV per atom above the lowest, with another gap and another ranking of the magnetic orders.", "The ground state's moments on uranium are the spins alone, without the orbital moments that spin–orbit coupling brings. The real moments on uranium, and their order, may be quite different, or they may vanish.", "r²SCAN puts the filled 5f levels of uranium too high and the empty ones too low, so the real gap may be much wider than r²SCAN's.", "The ground state's two gaps alone don't show whether spin–orbit coupling has inverted the bands.", "With spin–orbit coupling a gap in r²SCAN+rVV10 is usually too narrow, unless the bands are inverted, so it needn't be nearer the real one than the gap without.", "r²SCAN+rVV10 can choose the wrong magnetic order, or give one to a crystal that really has none."], "caution": "Some of these results are doubtful; see the notes after them.", "values": {"sites": {"K": {"Vzz_1e21_V_per_m2": 0.44, "asymmetry": 0.81, "isotope": "39K", "quadrupole_coupling_size_MHz": 0.642, "highest_NQR_line_MHz": 0.354}, "La": {"Vzz_1e21_V_per_m2": -12.2, "asymmetry": 0.32, "Vzz_axis": "at 47° to its shortest bond (to S)", "isotope": "139La", "quadrupole_coupling_size_MHz": 60.7, "highest_NQR_line_MHz": 12.9}, "U": {"Vzz_1e21_V_per_m2": null}, "S1": {"Vzz_1e21_V_per_m2": -1.77, "asymmetry": 0.01, "isotope": "33S", "quadrupole_coupling_size_MHz": 2.97, "highest_NQR_line_MHz": 1.48}, "S2": {"Vzz_1e21_V_per_m2": -1.86, "asymmetry": 0.08, "isotope": "33S", "quadrupole_coupling_size_MHz": 3.12, "highest_NQR_line_MHz": 1.56}}}, "structure": {"cell": {"a": 8.386, "b": 8.705, "c": 12.036}, "sites": [["K", "4e", 0, 0.25, 0.6288], ["La", "4a", 0, 0, 0], ["U", "4c", 0.25, 0.25, 0.25], ["S", "8h", 0, 0.0459, 0.2396], ["S", "8i", 0.2232, 0.25, 0.0269]], "relaxed_in": "r²SCAN+rVV10", "starting_structure": "a calculated one from the Alexandria database"}, "ground_state": {"method": "r²SCAN+rVV10", "program": "dft", "energy_above_hull_meV_per_atom": 121, "magnetic_order": "antiferromagnetic"}, "notes_on_the_results": {"notes": ["In 10²¹ V/m², Vzz comes out as −20.5 (asymmetry 0.03) at U. That isn't given as a value, since the f shell may be partly filled, and this calculation can't be relied on for which of its orbitals are filled.", "Where the asymmetry is near 1, Vzz's sign and axis say little."]}, "run_times": {"this_property": ["r²SCAN+rVV10 single point with electric field gradients (28 atoms, 64 k-points, spin-polarised): 3.5 min on 16 vCPUs (Intel Xeon)."]}}